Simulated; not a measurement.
{"formula": "Ba4Au3Bi", "space_group": "I4/mmm", "property": "Bader charges", "method": {"name": "r²SCAN, with Bader's analysis of the density", "program": "our DFT code", "known_error": "In our tests on over 100 crystals, our DFT code's and VASP's mean charges of an element differed by 0.01 e in the median, and by about 0.3 e at most, in perchlorates, where our DFT code's match a calculation with all the electrons."}, "notes": ["Sites are numbered by element in the order of the structure's list, and are given only where an element's atoms differ by 0.05 e or more.", "A Bader charge is not an oxidation state: in a salt it's usually smaller, and in an alloy it also counts how the atoms share the space.", "Our own script averages the atoms' charges, and gives any maximum of the density on a bond between two like atoms of a non-metal or metalloid to those atoms.", "Electrons between the atoms, as in an electride, count as an atom's unless the density has a maximum there.", "The values leave out spin–orbit coupling."], "values": {"mean_charges_e": {"Ba": 1.26, "Au": -1.18, "Bi": -1.48}, "charges_of_unlike_sites_e": {"Au1": -1.06, "Au2": -1.24}, "mean_basin_volumes_Å3": {"Ba": 28.4, "Au": 38.0, "Bi": 46.4}}, "structure": {"cell": {"a": 5.783, "c": 16.391}, "sites": [["Ba", "8g", 0, 0.5, 0.1285], ["Au", "2a", 0, 0, 0], ["Au", "4e", 0, 0, 0.2447], ["Bi", "2b", 0, 0, 0.5]], "relaxed_in": "r²SCAN", "starting_structure": "a calculated one from the Alexandria database"}, "ground_state": {"method": "r²SCAN", "program": "our DFT code", "energy_above_hull_meV_per_atom": 67, "magnetic_order": "none"}, "run_times": {"this_property": ["Our DFT code, r²SCAN single point with Bader charges (8 atoms, 392 k-points): 24 s on 4 vCPUs (AMD EPYC)."]}}